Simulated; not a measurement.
{"formula": "TiSnO3", "space_group": "R-3", "property": "vacancy", "of": {"defect": "O vacancy", "charge": 0}, "method": {"name": "r²SCAN+rVV10 supercell, relaxed in a fixed cell", "program": "dft", "known_error": "In 25 pure metals the vacancy's energy was 0.3 eV from the measured one on average and up to 1.1 eV off, and O's in twelve oxides 0.8 eV and up to 1.9; no alloy or metallic compound was checked, and of magnetic compounds only two oxides, whose O vacancies were 0.3 and 0.9 eV too high."}, "notes": ["It is in a supercell of 70 atoms that repeats every 10.3 Å.", "In the compound the chemical potential of O is at most its element's, and wherever it is lower, the vacancy costs less by as much.", "Only the neutral defect was calculated, though in a crystal with a gap a charged one may cost less.", "The values leave out spin–orbit coupling.", "The remaining notes are on the crystal's structure and ground state.", "The gap in r²SCAN+rVV10 is typically 20 to 30% too narrow, by our tests."], "structure": {"cell": {"a": 5.061, "c": 20.541}, "sites": [["Ti", "6c", 0, 0, 0.1701], ["Sn", "6c", 0, 0, 0.393], ["O", "18f", 0.0012, 0.3554, 0.5519]], "relaxed_in": "r²SCAN+rVV10", "starting_structure": "a calculated one from the Materials Project"}, "values": {"formation_energy_with_its_atom_put_in_its_element_eV": 5.25, "the_same_with_no_atom_moved_eV": 5.59, "element_as": "O₂ molecules", "change_of_net_moment_muB": 0.0}, "ground_state": {"method": "r²SCAN+rVV10", "program": "dft", "energy_above_hull_meV_per_atom": 27, "magnetic_order": "none"}, "notes_on_the_results": {"notes": ["Relaxing moves the nearest atoms: 2 Ti by 0.12 Å outwards on average; 1 Sn by 0.44 Å inwards.", "The crystal's gap in r²SCAN+rVV10 is 1.23 eV, and the vacancy leaves 2.0 electrons in it, about 0.6 eV above the valence band.", "A learned potential (PET-OMat) gave DFT its first guess, and found no other low minimum by pushing the atoms around this vacancy. From the undistorted crystal, DFT reached the same energy."]}, "run_times": {"this_property": ["The learned potential PET-OMat, relaxations of a supercell with a vacancy (69 atoms, 1 defect position): 49 s on 16 vCPUs (AMD EPYC).", "r²SCAN+rVV10 relaxation in a fixed cell, 3 runs (9 k-points): from 49 s (70 atoms, 5 steps) to 61 s (69 atoms, 7 steps) on 16 vCPUs (AMD EPYC), summing to 2.8 min.", "r²SCAN+rVV10 single point, 6 runs (69 atoms): from 25 s (9 k-points) to 62 s (3×3×3 k-mesh) on 16 vCPUs (AMD EPYC), summing to 5.4 min.", "r²SCAN+rVV10 single point, 2 runs (10 atoms): 6 s (63 k-points) and 8 s (189 k-points) on 4 vCPUs (AMD EPYC).", "Together these used 2.4 vCPU-hours.", "Its runs, timed or not, include those on the perfect crystal, but not any shared ones behind its element's energy."]}}